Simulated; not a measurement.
{"formula": "Sc2FeRh", "space_group": "P4/mmm", "property": "orbital make-up of the electronic states", "method": {"name": "r²SCAN, with Löwdin's projections of the states", "program": "our DFT code", "known_error": "In our tests on 61 crystals, our DFT code and VASP agreed within 0.05 eV on a centre and 1 point on a share nine times in ten, but another choice of orbitals often changes a share by 10 to 60% of itself, and typically moves a centre by 0.1 eV, or by 0.3 for an early metal's d and 0.7 for a metal's p."}, "notes": ["Our DFT code projects the states on free atoms' orbitals, made orthogonal by Löwdin's method, and our own script averages over energy, so counts and shares are approximate.", "A shell's centre is the mean energy of the middle 80% of its filled states, over all its element's atoms, and its marks are the means around their 10% and 90% points. Its count includes its share of the bonds, so a formally empty shell has one too.", "Energies are from the Fermi level, and states are counted down to −12 eV, or −17 for Sc 3d. A shell may have gaps between its marks, so its centre is a mean and needn't be a level. Weight in a distant band can pull a mark far out, and the centre too.", "Densities of states are of both spins, and are converged to about 5%, except beside narrow peaks and in dips. Those at the Fermi level are averaged over about 0.1 eV, so beside a steep edge they take in its tail.", "The rest of the states lies in shells that aren't named, such as most elements' outer s, or in no orbital, as between the atoms. Most metals' empty p shells aren't projected on, so their neighbours' counts and shares take in part of that weight.", "The d shell of Sc is wide enough to take in part of the neighbours' states, so its weight in the filled states and at the Fermi level can be too high.", "The remaining notes are on the crystal's structure and ground state.", "r²SCAN puts the magnetic metals Cr, Fe and Co too low in energy beside many of their compounds, so one that has been made can seem unstable, most of all where that element is among its competing phases.", "r²SCAN can give a metal moments that are too large, or that the real one lacks, and can choose the wrong order."], "structure": {"cell": {"a": 3.165, "c": 6.682}, "sites": [["Sc", "2g", 0, 0, 0.2552], ["Fe", "1c", 0.5, 0.5, 0], ["Rh", "1d", 0.5, 0.5, 0.5]], "relaxed_in": "r²SCAN", "starting_structure": "a calculated one from the Alexandria database"}, "values": {"filled_shells": {"Sc 3d": {"electrons_per_atom": 1.9, "centre_eV": -2.01, "lower_mark_eV": -3.8, "upper_mark_eV": -0.4}, "Fe 3d": {"electrons_per_atom": 6.8, "centre_eV": -2.33, "lower_mark_eV": -3.5, "upper_mark_eV": -0.5}, "Rh 4d": {"electrons_per_atom": 8.4, "centre_eV": -2.77, "lower_mark_eV": -3.8, "upper_mark_eV": -1.7}}, "states_at_the_fermi_level_per_eV_per_atom": 0.85, "mean_states_per_eV_per_atom_in_ranges_from_the_fermi_level": {"−1.5 to 0 eV": 0.84, "−0.3 to 0 eV": 0.82, "0 to 0.3 eV": 0.84, "0 to 1.5 eV": 0.75}, "shares_at_the_fermi_level_percent": {"Fe 3d": 46, "Sc 3d": 29, "Rh 4d": 7, "the rest": 17}, "states_at_the_fermi_level_per_eV_per_atom_of_its_element": {"Sc 3d": 0.5, "Fe 3d": 1.57, "Rh 4d": 0.25}}, "ground_state": {"method": "r²SCAN", "program": "our DFT code", "energy_above_hull_meV_per_atom": 123, "magnetic_order": "ferromagnetic"}, "notes_on_the_results": {"notes": ["Within 1.5 eV of the Fermi level the density of states, per eV and atom and averaged over about 0.1 eV, is highest (1.21) at the upper end of that range. Within 1.5 eV of the Fermi level it is lowest (0.50) at +0.40 eV."]}, "run_times": {"this_property": ["Our DFT code, r²SCAN single point with density of states (4 atoms, 726 k-points, 4,410-point k-mesh for the density of states, spin-polarised): 64 s on 4 vCPUs (Intel Xeon)."]}}